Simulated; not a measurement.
{"formula": "HfNbNiGe2", "space_group": "C2/m", "property": "orbital make-up of the electronic states", "method": {"name": "r²SCAN, with Löwdin's projections of the states", "program": "our DFT code", "known_error": "In our tests on 61 crystals, our DFT code and VASP agreed within 0.05 eV on a centre and 1 point on a share nine times in ten, but another choice of orbitals often changes a share by 10 to 60% of itself, and typically moves a centre by 0.1 eV, or by 0.3 for an early metal's d and 0.7 for a metal's p."}, "notes": ["Our DFT code projects the states on free atoms' orbitals, made orthogonal by Löwdin's method, and our own script averages over energy, so counts and shares are approximate.", "A shell's centre is the mean energy of the middle 80% of its filled states, over all its element's atoms, and its marks are the means around their 10% and 90% points. Its count includes its share of the bonds, so a formally empty shell has one too.", "Energies are from the Fermi level, and states are counted down to −12 eV, or −17 for Hf 5d, Nb 4d, Ge 4s and Ge 4p. A shell may have gaps between its marks, so its centre is a mean and needn't be a level. Weight in a distant band can pull a mark far out, and the centre too.", "Densities of states are of both spins, and are converged to about 5%, except beside narrow peaks and in dips. Those at the Fermi level are averaged over about 0.1 eV, so beside a steep edge they take in its tail.", "The rest of the states lies in shells that aren't named, such as most elements' outer s, or in no orbital, as between the atoms. Most metals' empty p shells aren't projected on, so their neighbours' counts and shares take in part of that weight.", "These states are calculated without spin–orbit coupling, which would split Hf 5d."], "values": {"filled_shells": {"Hf 5d": {"electrons_per_atom": 3.2, "centre_eV": -2.92, "lower_mark_eV": -7.8, "upper_mark_eV": -0.5}, "Nb 4d": {"electrons_per_atom": 4.4, "centre_eV": -2.32, "lower_mark_eV": -5.9, "upper_mark_eV": -0.4}, "Ni 3d": {"electrons_per_atom": 8.9, "centre_eV": -2.49, "lower_mark_eV": -4.1, "upper_mark_eV": -1.1}, "Ge 4s": {"electrons_per_atom": 1.3, "centre_eV": -9.83, "lower_mark_eV": -11.7, "upper_mark_eV": -5.7}, "Ge 4p": {"electrons_per_atom": 3.0, "centre_eV": -4.03, "lower_mark_eV": -7.1, "upper_mark_eV": -1.6}}, "states_at_the_fermi_level_per_eV_per_atom": 0.46, "mean_states_per_eV_per_atom_in_ranges_from_the_fermi_level": {"−1.5 to 0 eV": 0.61, "−0.3 to 0 eV": 0.54, "0 to 0.3 eV": 0.49, "0 to 1.5 eV": 0.47}, "shares_at_the_fermi_level_percent": {"Nb 4d": 38, "Hf 5d": 28, "Ni 3d": 19, "Ge 4p": 10, "Ge 4s": 1, "the rest": 4}, "states_at_the_fermi_level_per_eV_per_atom_of_its_element": {"Hf 5d": 0.64, "Nb 4d": 0.87, "Ni 3d": 0.44, "Ge 4s": 0.008, "Ge 4p": 0.11}}, "structure": {"cell": {"a": 9.646, "b": 3.898, "c": 9.461, "beta": 118.07}, "sites": [["Hf", "4i", 0.0082, 0, 0.1791], ["Nb", "4i", 0.1875, 0, 0.604], ["Ni", "4i", 0.2886, 0, 0.1594], ["Ge", "4i", 0.3468, 0, 0.9353], ["Ge", "4i", 0.4666, 0, 0.6124]], "relaxed_in": "r²SCAN", "starting_structure": "a calculated one from the Open Quantum Materials Database"}, "ground_state": {"method": "r²SCAN", "program": "our DFT code", "energy_above_hull_meV_per_atom": 61, "magnetic_order": "none"}, "notes_on_the_results": {"notes": ["Within 1.5 eV of the Fermi level the density of states, per eV and atom and averaged over about 0.1 eV, is highest (0.96) at the lower end of that range. Within 1.5 eV of the Fermi level it is lowest (0.19) at +0.50 eV."]}, "run_times": {"this_property": ["Our DFT code, r²SCAN single point with density of states (10 atoms, 10×10×10 k-mesh, 19×19×19 k-mesh for the density of states): 3.8 min on 16 vCPUs (Intel Xeon)."]}}